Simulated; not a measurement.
{"formula": "Cs2ThBr2Cl4", "space_group": "C2/m", "property": "spin–orbit splittings at the band edges", "method": {"name": "r²SCAN with spin–orbit coupling", "program": "dft", "known_error": "In our tests on 11 semiconductors with no atom heavier than tellurium, r²SCAN's split-off energies were typically 5% under the measured ones (in Carrier and Wei, arXiv:cond-mat/0403409), while its gaps are usually too narrow, and its spin splittings have had only one test against measurement (Sakano et al., arXiv:1205.3005)."}, "notes": ["The bands, and so the gap, were made self-consistent with spin–orbit coupling, with no atom moved.", "The crystal has an inversion, which with time reversal keeps every level twofold, so no band's spins are split.", "Coordinates of k are in the reciprocal axes of the conventional cell.", "The remaining notes are on the crystal's structure and ground state.", "The gap of a halide in r²SCAN+rVV10 is typically 25 to 35% too narrow, by our tests."], "values": {"r²SCAN_gap_without_the_coupling_eV": 4.83, "r²SCAN_gap_with_the_coupling_eV": 4.74, "valence_top_at": "Γ", "conduction_bottom_at": "zone-boundary point k = (0, 0, 0.5)", "valence_spin_splitting_meV": 0, "valence_spin_splitting_coefficient_α_eV_Å": 0, "conduction_spin_splitting_meV": 0, "conduction_spin_splitting_coefficient_α_eV_Å": 0}, "structure": {"cell": {"a": 13.421, "b": 7.588, "c": 6.084, "beta": 91.28}, "sites": [["Cs", "4i", 0.3398, 0, 0.2623], ["Th", "2a", 0, 0, 0], ["Br", "4i", 0.1775, 0, 0.7525], ["Cl", "8j", 0.0816, 0.2567, 0.2462]], "relaxed_in": "r²SCAN+rVV10", "starting_structure": "a calculated one from the Alexandria database"}, "ground_state": {"method": "r²SCAN+rVV10", "program": "dft", "energy_above_hull_meV_per_atom": 11, "magnetic_order": "none"}, "notes_on_the_results": {"notes": ["Without the coupling, the conduction edge at the zone-boundary point k = (0, 0, 0.5) has three levels within 216 meV. With it, the second pair of levels there lies 226 meV higher than the first, and the third 297 meV higher. The closest fit to one threefold level has a split-off energy of 159 meV. That doesn't count as a value, since they may be unrelated f levels of Th.", "Without the coupling, the valence edge isn't a threefold level that lies clear of the other bands, so it gets no split-off energy."]}, "run_times": {"this_property": ["r²SCAN single point, 2 runs (9 atoms): 7 s (30 k-points) and 14 s (120 k-points) on 4 vCPUs (Intel Xeon).", "r²SCAN single point with band energies, 3 runs (9 atoms, 30 k-points): from 14 s (bands at 30 k-points) to 28 s (bands at 68 k-points) on 4 vCPUs (Intel Xeon), summing to 58 s.", "r²SCAN+SOC single point with band energies (9 atoms, 30 k-points, with a search for the band edges over many further k-points): 16 s on 16 vCPUs (Intel Xeon).", "Together these used 9.5 vCPU-minutes."]}}